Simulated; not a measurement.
{"formula": "W2SeS3", "space_group": "P-6m2", "property": "orbital make-up of the electronic states", "method": {"name": "r²SCAN+rVV10, with Löwdin's projections of the states", "program": "our DFT code", "known_error": "In our tests on 61 crystals, our DFT code and VASP agreed within 0.05 eV on a centre and 1 point on a share nine times in ten, but another choice of orbitals often changes a share by 10 to 60% of itself, and typically moves a centre by 0.1 eV, or by 0.3 for an early metal's d and 0.7 for a metal's p."}, "notes": ["Our DFT code projects the states on free atoms' orbitals, made orthogonal by Löwdin's method, and our own script averages over energy, so counts and shares are approximate.", "A shell's centre is the mean energy of the middle 80% of its filled states, over all its element's atoms, and its marks are the means around their 10% and 90% points. Its count includes its share of the bonds, so a formally empty shell has one too.", "Energies are from the valence-band top, and states are counted down to −17 eV. A shell may have gaps between its marks, so its centre is a mean and needn't be a level. Weight in a distant band can pull a mark far out, and the centre too.", "The shares of the highest filled and the lowest empty state are means over any states that are degenerate with them. Those within 0.3 eV can differ, since a flatter band nearby can outweigh that state.", "The rest of the states lies in shells that aren't named, such as most elements' outer s, or in no orbital, as between the atoms. Most metals' empty p shells aren't projected on, so their neighbours' counts and shares take in part of that weight.", "These states are calculated without spin–orbit coupling, which would split Se 4p and W 5d.", "The remaining notes are on the crystal's structure and ground state.", "With spin–orbit coupling a gap in r²SCAN+rVV10 is usually too narrow, so it needn't be nearer the real one than the gap without."], "caution": "The crystal's structure or ground state is in some doubt; see the notes after the results.", "structure": {"cell": {"a": 3.2, "c": 25.322}, "sites": [["W", "1a", 0, 0, 0], ["W", "1b", 0, 0, 0.5], ["W", "2h", "1/3", "2/3", 0.2457], ["Se", "2h", "1/3", "2/3", 0.4328], ["S", "2g", 0, 0, 0.1844], ["S", "2g", 0, 0, 0.307], ["S", "2h", "1/3", "2/3", 0.0613]], "relaxed_in": "r²SCAN+rVV10", "starting_structure": "a calculated one from the Alexandria database"}, "values": {"filled_shells": {"W 5d": {"electrons_per_atom": 4.9, "centre_eV": -3.78, "lower_mark_eV": null, "upper_mark_eV": -1.1}, "Se 4p": {"electrons_per_atom": 4.2, "centre_eV": -3.58, "lower_mark_eV": -6.2, "upper_mark_eV": -1.2}, "S 3p": {"electrons_per_atom": 4.3, "centre_eV": -4.3, "lower_mark_eV": -6.8, "upper_mark_eV": -2.1}}, "shares_within_0.3_eV_of_the_valence_band_top_percent": {"W 5d": 68, "Se 4p": 14, "S 3p": 12, "the rest": 6}, "shares_within_0.3_eV_of_the_conduction_band_bottom_percent": {"W 5d": 66, "S 3p": 22, "Se 4p": 3, "the rest": 9}, "shares_of_the_highest_filled_state_percent": {"W 5d": 62, "S 3p": 25, "Se 4p": 6, "the rest": 8}, "shares_of_the_lowest_empty_state_percent": {"W 5d": 82, "S 3p": 7, "the rest": 12}}, "ground_state": {"method": "r²SCAN+rVV10", "program": "our DFT code", "energy_above_hull_meV_per_atom": 10, "magnetic_order": "none"}, "notes_on_the_results": {"notes": ["Part of W 5d lies far down, among the s bands, which pull its lower mark down to −9.4 eV, so that isn't given as a value.", "The remaining notes are on the crystal's structure and ground state.", "The crystal's relaxation began in space group P3m1 with 12 atoms in the primitive cell, and ended within 0.03 Å of the higher symmetry of space group P-6m2.", "At its size, the gap in r²SCAN+rVV10 is typically 20 to 40% too narrow, by our tests, and can be under half the real one."]}, "run_times": {"this_property": ["Our DFT code, r²SCAN+rVV10 single point with density of states (12 atoms, 243 k-points, 1,200-point k-mesh for the density of states): 26 s on 16 vCPUs (AMD EPYC)."]}}